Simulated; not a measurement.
{"formula": "La6Sb5As", "space_group": "C2/m", "property": "Bader charges", "method": {"name": "r²SCAN+rVV10, with Bader's analysis of the density", "program": "our DFT code", "known_error": "In our tests on over 100 crystals, our DFT code's and VASP's mean charges of an element differed by 0.01 e in the median, and by about 0.3 e at most, in perchlorates, where our DFT code's match a calculation with all the electrons."}, "notes": ["A Bader charge is not an oxidation state: in a salt it's usually smaller, and in an alloy it also counts how the atoms share the space.", "Our own script averages the atoms' charges, and gives any maximum of the density on a bond between two like atoms of a non-metal or metalloid to those atoms.", "Electrons between the atoms, as in an electride, count as an atom's unless the density has a maximum there.", "The values leave out spin–orbit coupling."], "caution": "The crystal's structure or ground state is in some doubt; see the notes after the results.", "structure": {"cell": {"a": 7.931, "b": 13.729, "c": 7.927, "beta": 109.47}, "sites": [["La", "4i", 0.258, 0, 0.7458], ["La", "8j", 0.2435, 0.3379, 0.7444], ["Sb", "2a", 0, 0, 0], ["Sb", "4g", 0, 0.3304, 0], ["Sb", "4h", 0, 0.1662, 0.5], ["As", "2d", 0, 0.5, 0.5]], "relaxed_in": "r²SCAN+rVV10", "starting_structure": "a calculated one from the Alexandria database"}, "values": {"mean_charges_e": {"La": 1.61, "Sb": -1.59, "As": -1.71}, "mean_basin_volumes_Å3": {"La": 24.3, "Sb": 44.5, "As": 38.6}}, "ground_state": {"method": "r²SCAN+rVV10", "program": "our DFT code", "energy_above_hull_meV_per_atom": 13, "magnetic_order": "none"}, "notes_on_the_results": {"notes": ["The remaining notes are on the crystal's structure and ground state.", "The ground state's bands, in r²SCAN+rVV10, touch or overlap only slightly, and that functional can close a real gap.", "Spin–orbit coupling takes the ground state's density of states at the Fermi level from 0.07 to 0.09 per eV per atom."]}, "run_times": {"this_property": ["Our DFT code, r²SCAN+rVV10 single point with Bader charges (12 atoms, 240 k-points): 36 s on 16 vCPUs (AMD EPYC)."]}}